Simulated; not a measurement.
{"formula": "BaCaGa3", "space_group": "Cmcm", "property": "plasma frequency and Fermi velocity", "method": {"name": "r²SCAN", "program": "The DFT code and BoltzTraP2 26.3.1", "known_error": "In our tests on 28 metals, its plasma frequencies missed the measured ones by 13% in the median and were mostly too high, most of all in the magnets Fe and FeSn, at 1.7 and 2.6 times the measured."}, "notes": ["BoltzTraP2 interpolated the bands from 362 irreducible k-points. The sums over the Fermi surface are at 300 K, without spin–orbit coupling. The plasma frequency is Drude's, unscreened. All electrons are taken to have one mean free path λ, which isn't calculated. Correlations that make electrons heavier are left out."], "structure": {"cell": {"a": 4.901, "b": 26.339, "c": 4.353}, "sites": [["Ba", "4c", 0, 0.0741, 0.25], ["Ca", "4c", 0, 0.7947, 0.25], ["Ga", "4c", 0, 0.3763, 0.25], ["Ga", "4c", 0, 0.4761, 0.25], ["Ga", "4c", 0, 0.6735, 0.25]], "relaxed_in": "r²SCAN", "starting_structure": "a calculated one from the Alexandria database"}, "values": {"plasma_frequency_eV": 2.64, "rms_fermi_velocity_1e5_m_per_s": 3.28, "resistivity_times_mean_free_path_1e-16_ohm_m2": 25.1, "lowest_plasma_frequency_eV": 1.87, "highest_plasma_frequency_eV": 3.49, "resistivity_times_mean_free_path_along_best_axis_1e-16_ohm_m2": 15.1, "resistivity_times_mean_free_path_along_worst_axis_1e-16_ohm_m2": 45.6}, "ground_state": {"method": "r²SCAN", "program": "dft", "energy_above_hull_meV_per_atom": 34, "magnetic_order": "none"}, "notes_on_the_results": {"notes": ["The plasma frequency is 3.49 eV along c, 2.28 along a and 1.87 along b, with a root mean square of 2.64. On their own k-mesh, these sums have 0.70 states per eV and atom at the Fermi level.", "The resistivity times λ is 15.1 × 10⁻¹⁶ Ω m² along c, 32.0 along a and 45.6 along b, with a harmonic mean of 25.1."]}, "run_times": {"this_property": ["r²SCAN single point with band energies, 5 runs (10 atoms, 168 k-points): from 12 s (bands at 65 k-points) to 31 s (bands at 320 k-points) on 16 vCPUs (AMD EPYC), summing to 1.7 min.", "BoltzTraP2, band interpolation and Boltzmann transport, 3 runs (10 atoms, 8 bands): from 3 s (65 irreducible k-points) to 4 s (362 irreducible k-points) on 4 vCPUs (AMD EPYC), summing to 10 s.", "Together these used 28 vCPU-minutes."]}}